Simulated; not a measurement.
{"formula": "K2NaYBr6", "space_group": "P2_1/c", "property": "spin–orbit splittings at the band edges", "method": {"name": "r²SCAN with spin–orbit coupling", "program": "dft", "known_error": "In our tests on 11 semiconductors with no atom heavier than tellurium, r²SCAN's split-off energies were typically 5% under the measured ones (in Carrier and Wei, arXiv:cond-mat/0403409), while its gaps are usually too narrow, and its spin splittings have had only one test against measurement (Sakano et al., arXiv:1205.3005)."}, "notes": ["The bands, and so the gap, were made self-consistent with spin–orbit coupling, with no atom moved.", "The crystal has an inversion, which with time reversal keeps every level twofold, so no band's spins are split.", "Coordinates of k are in the reciprocal axes of the conventional cell.", "The remaining notes are on the crystal's structure and ground state.", "The gap of a halide in r²SCAN+rVV10 is typically 25 to 35% too narrow, by our tests."], "caution": "Some of these results are doubtful; see the notes after them.", "structure": {"cell": {"a": 7.405, "b": 7.982, "c": 13.003, "beta": 123.81}, "sites": [["K", "4e", 0.2157, 0.0872, 0.7487], ["Na", "2a", 0, 0, 0], ["Y", "2d", 0.5, 0, 0.5], ["Br", "4e", 0.1374, 0.1851, 0.4467], ["Br", "4e", 0.268, 0.7006, 0.4458], ["Br", "4e", 0.3653, 0.0272, 0.2539]], "relaxed_in": "r²SCAN+rVV10", "starting_structure": "a calculated one from the Open Quantum Materials Database"}, "values": {"r²SCAN_gap_without_the_coupling_eV": 5.0, "r²SCAN_gap_with_the_coupling_eV": 4.84, "valence_top_at": "Γ", "conduction_bottom_at": "zone-boundary point k = (0.5, 0, 0)", "valence_spin_splitting_meV": 0, "valence_spin_splitting_coefficient_α_eV_Å": 0, "conduction_spin_splitting_meV": 0, "conduction_spin_splitting_coefficient_α_eV_Å": 0}, "ground_state": {"method": "r²SCAN+rVV10", "program": "dft", "energy_above_hull_meV_per_atom": 7, "magnetic_order": "none"}, "notes_on_the_results": {"notes": ["Without the coupling, the valence edge at Γ has three levels within 64 meV. With it, the second pair of levels there lies 42 meV lower than the first, and the third 163 meV lower. The closest fit to one threefold level has a split-off energy of 135 meV. That doesn't count as a value, since without the coupling another level lies only 37 meV beyond them, and may be among those pairs.", "Without the coupling, the conduction edge isn't a threefold level that lies clear of the other bands, so it gets no split-off energy.", "The remaining notes are on the crystal's structure and ground state.", "Learned potentials relaxed some other structures of this formula and put them higher, and DFT didn't calculate them, so one may still be lower."]}, "run_times": {"this_property": ["r²SCAN single point (20 atoms, 18 k-points): 15 s on 4 vCPUs (Intel Xeon).", "r²SCAN single point (20 atoms, 72 k-points): 18 s on 16 vCPUs (Intel Xeon).", "r²SCAN single point with band energies, 2 runs (20 atoms, 18 k-points): 11 s (bands at 22 k-points) and 24 s (bands at 68 k-points) on 16 vCPUs (Intel Xeon).", "r²SCAN+SOC single point with band energies (20 atoms, 18 k-points, with a search for the band edges over many further k-points): 30 s on 16 vCPUs (Intel Xeon).", "Together these used 23 vCPU-minutes."]}}